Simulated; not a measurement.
{"material": "amorphous SiO₂/largely crystalline HfO₂ with an oxide layer of 75% Sr and 25% Pr", "family": "dipole layers between amorphous silica and largely crystalline hafnia", "design": {"dopant": "Sr", "codopant": "Pr", "share": 25}, "added_cations_1e14_per_cm2": {"Pr": 1.81, "Sr": 5.44}, "method": "Learned potentials made this structure. NEP89 quenched the two films, and PET-MAD relaxed them, and then, with every mass set to 25 u, melted the middle of the stack at 5000 K, held it at 3200 K for 4.5 ps, cooled it to 1400 K in 9 ps and then to 100 K, and relaxed it. r²SCAN in our DFT code at 500 eV (PAW, Γ point, dipole correction) then relaxed it for up to 12 steps, towards 0.12 eV/Å. Atoms tagged 0 stayed where the potentials put them, and those tagged 2 moved as one body. The undoped stacks' and crystalline oxides' values were calculated beforehand in our DFT code, with the same PAW files. A threshold shift is the vacuum step of a blank, which is the same stack with a layer of HfO₂, less this stack's. The learned potential is poor for open 4f shells, so it melted La in place of Pr, and only the DFT relaxation tells the two apart. There Pr is trivalent, with its 4f electrons held in the core, so their levels are left out of the gap.", "check_against_measurements": "This method missed its check: for six elements, differences between mean shifts were 0.32 V off, where 0.25 was allowed and predicting no change gives 0.44. That supports a large change's direction, and not its size. The other quantities are unchecked. No measured shift was compared for Pr. Measured with Sr alone, in other stacks: the most negative of five caps of unknown dose (Kirsch et al., Applied Physics Letters, 2008), whose shifts were 0.25 to 0.6 V in size (Sivasubramani et al., VLSI Symposium 2007).", "limits": "There is no silicon channel, gate metal or fixed charge, and the layer was put at the interface by hand. The potentials have no explicit long-range electrostatics. PET-MAD's energies favour large dipoles more than r²SCAN's do, so it probably exaggerates differences between layers. The slab's free faces can set its gap. The melt's height is fixed by an assumed volume for each oxide, which the added thickness mostly repeats.", "note": "This is one small glass. Its step scatters from glass to glass by 0.6 to 1.2 V, depending on the layer, so only the mean of many is a prediction. A state's shares are as our DFT code divides it among the atoms, and another division would give other shares.", "caution": "Some of these results are doubtful; see the notes after them.", "zero_of_the_shifts": "The blank only adds HfO₂ to HfO₂, which should shift nothing, yet its vacuum step lies 0.26 ± 0.05 V from that of the stack with no layer, for an unknown cause. So the zero of these shifts is unsure by about that much, and those from the blank were mostly more negative than the measured ones.", "threshold_shift_of_all_cells_V": {"mean": -0.888, "standard_error": 0.077, "cells": 127, "mean_from_the_stack_with_no_layer": -0.621}, "r2SCAN": {"vacuum_step_hafnia_less_silica_eV": -0.522, "slab_gap_eV": 4.39, "highest_filled_state_shares": {"O": 0.94, "Si": 0.0, "Hf": 0.05, "Sr": 0.01, "Pr": 0.0}, "lowest_empty_state_shares": {"O": 0.67, "Si": 0.18, "Hf": 0.02, "Sr": 0.1, "Pr": 0.02}, "threshold_shift_V": -1.303, "largest_force_left_eV_per_angstrom": 0.405, "dopants": {"Pr": {"effective_coordination_number": 5.62, "oxygen_bond_angstrom": 2.393, "share_of_its_oxygens_on_Si": 0.58, "share_of_its_oxygens_on_Hf": 0.42}, "Sr": {"effective_coordination_number": 5.23, "oxygen_bond_angstrom": 2.537, "share_of_its_oxygens_on_Si": 0.54, "share_of_its_oxygens_on_Hf": 0.46}}, "Si_O_Si_bridges": 43, "oxygens_on_one_Si": 10, "O_O_bonds": 0}, "structure_from_the_learned_potentials": {"cell_angstrom": [10.5, 10.5, 29.0], "elements": "O Si O O O O O O Si Si O O O Si O O O Si O O Si O O O Si Si O Si Si Si Si O O O O O O Si Si O Si O Si O O O O O Si Si O O O Si O O O Si O O Si O Si O O Si Si O O O O O Hf O O O Hf O O O O O O O O O Hf O Hf O O O O O O O Hf O O O O O Hf O Hf O O O Hf O Hf Hf Hf O O O Hf O Hf Hf O O O Hf Hf O Hf O Hf O O Hf O O O Hf O Hf Hf Hf O Hf O O O Sr O O Sr O O Sr O O Pr Sr O Sr O Pr Sr", "tags": "11000011000111110101000110110001100010001001010111000100100101010110100021211122221122221212212211122111121222221212111121122122212211111212211111111111111111111", "positions_angstrom": [[0.124, 5.181, 11.893], [0.906, 1.003, 9.274], [7.84, 9.416, 5.598], [8.157, 5.403, 7.388], [1.144, 0.239, 5.845], [3.814, 4.537, 5.586], [10.041, 8.47, 10.067], [6.669, 0.994, 9.752], [5.002, 1.686, 6.121], [2.759, 5.348, 6.548], [5.724, 2.92, 5.375], [2.954, 1.887, 11.748], [7.538, 9.071, 10.156], [2.239, 7.538, 13.023], [5.334, 7.016, 13.93], [8.489, 6.918, 11.459], [7.448, 3.324, 8.896], [9.112, 5.366, 11.327], [1.737, 1.59, 7.967], [2.895, 8.011, 14.524], [8.158, 5.497, 5.76], [0.932, 2.723, 5.647], [3.029, 6.828, 5.967], [9.214, 5.036, 9.744], [10.486, 9.64, 13.23], [9.995, 9.21, 8.651], [0.963, 0.213, 12.492], [1.706, 5.444, 11.742], [6.322, 9.556, 6.164], [4.019, 7.942, 6.582], [8.679, 4.283, 8.438], [5.162, 5.832, 9.947], [0.74, 8.168, 13.172], [1.177, 5.092, 6.447], [6.14, 9.698, 7.782], [0.122, 8.522, 5.602], [0.803, 2.732, 13.235], [4.744, 5.787, 8.444], [5.435, 4.437, 5.829], [9.903, 0.354, 8.7], [4.404, 8.283, 13.864], [5.652, 0.36, 5.504], [0.051, 3.935, 6.225], [5.002, 9.604, 10.192], [9.838, 3.474, 7.62], [4.884, 2.862, 10.108], [8.956, 8.503, 7.638], [1.878, 10.38, 9.892], [1.263, 1.776, 12.057], [6.099, 2.382, 9.073], [4.578, 7.365, 8.019], [5.369, 8.294, 5.75], [9.338, 4.465, 5.271], [8.757, 8.469, 11.065], [8.583, 6.984, 5.36], [2.973, 9.179, 6.492], [0.616, 2.018, 10.526], [1.333, 9.26, 6.449], [5.412, 1.902, 7.666], [2.609, 4.34, 10.987], [9.041, 8.372, 6.016], [2.26, 5.862, 13.245], [1.845, 1.586, 6.347], [9.095, 9.408, 12.337], [5.596, 4.886, 7.391], [3.804, 3.277, 11.353], [6.354, 9.912, 9.397], [3.397, 1.702, 5.938], [3.57, 8.321, 12.309], [3.217, 5.222, 8.131], [0.969, 8.95, 8.006], [6.674, 5.241, 5.13], [6.522, 7.777, 23.443], [9.404, 0.348, 17.978], [10.479, 6.038, 23.816], [1.866, 6.947, 11.158], [7.874, 9.474, 18.391], [9.387, 2.532, 20.232], [2.42, 9.534, 23.864], [5.225, 9.526, 23.813], [2.739, 4.279, 22.04], [0.02, 4.29, 21.853], [4.08, 9.486, 20.239], [6.496, 2.505, 19.283], [2.421, 6.028, 23.858], [7.995, 0.78, 22.052], [6.521, 0.777, 23.44], [7.667, 9.53, 23.87], [10.407, 4.224, 19.648], [0.026, 0.781, 21.856], [8.893, 6.155, 15.754], [10.471, 2.541, 23.807], [2.745, 0.779, 22.048], [4.678, 3.665, 12.623], [5.276, 7.771, 21.855], [7.998, 7.784, 22.059], [2.739, 9.328, 18.623], [2.415, 5.814, 16.448], [6.585, 0.465, 17.719], [5.268, 4.276, 21.847], [2.415, 2.533, 23.858], [4.094, 7.801, 18.185], [5.398, 0.788, 19.677], [9.151, 9.499, 20.192], [2.89, 2.703, 18.421], [0.028, 7.795, 21.864], [9.373, 7.894, 18.061], [7.992, 4.285, 22.047], [3.859, 6.028, 22.33], [7.662, 2.53, 23.858], [9.11, 6.034, 22.343], [1.271, 4.282, 23.436], [2.96, 5.994, 18.266], [5.274, 0.773, 21.852], [1.178, 9.712, 19.823], [5.224, 6.022, 23.808], [5.54, 7.682, 19.67], [5.738, 2.506, 15.852], [10.459, 7.899, 19.75], [8.154, 6.092, 17.513], [5.22, 2.529, 23.806], [6.825, 7.823, 17.918], [1.817, 4.457, 19.117], [1.277, 7.784, 23.446], [1.272, 0.783, 23.441], [4.16, 6.024, 20.15], [3.861, 9.53, 22.335], [7.667, 6.027, 23.868], [9.105, 2.534, 22.333], [6.718, 6.021, 19.782], [10.477, 9.542, 23.827], [3.856, 2.53, 22.329], [4.078, 2.542, 20.193], [6.838, 4.505, 17.619], [6.562, 9.544, 19.904], [7.17, 2.528, 17.132], [1.934, 9.856, 16.899], [6.517, 4.278, 23.435], [10.321, 0.765, 19.717], [9.114, 9.534, 22.347], [2.746, 7.782, 22.052], [5.637, 4.363, 19.583], [1.018, 1.992, 18.709], [9.718, 6.07, 20.262], [9.533, 4.722, 18.032], [9.496, 4.171, 14.366], [8.171, 4.516, 12.269], [4.224, 4.299, 18.07], [4.461, 0.512, 16.09], [3.807, 0.736, 18.4], [1.569, 7.459, 18.666], [3.924, 4.269, 15.274], [4.982, 9.763, 14.067], [10.231, 9.967, 14.764], [0.395, 1.191, 16.247], [6.052, 5.688, 12.134], [2.649, 2.404, 16.46], [5.084, 0.599, 12.124], [8.849, 2.491, 16.058], [2.987, 8.506, 9.885], [0.7, 7.703, 16.043]]}, "structure_after_r2SCAN": {"cell_angstrom": [10.5, 10.5, 29.0], "elements": "O Si O O O O O O Si Si O O O Si O O O Si O O Si O O O Si Si O Si Si Si Si O O O O O O Si Si O Si O Si O O O O O Si Si O O O Si O O O Si O O Si O Si O O Si Si O O O O O Hf O O O Hf O O O O O O O O O Hf O Hf O O O O O O O Hf O O O O O Hf O Hf O O O Hf O Hf Hf Hf O O O Hf O Hf Hf O O O Hf Hf O Hf O Hf O O Hf O O O Hf O Hf Hf Hf O Hf O O O Sr O O Sr O O Sr O O Pr Sr O Sr O Pr Sr", "tags": "11000011000111110101000110110001100010001001010111000100100101010110100021211122221122221212212211122111121222221212111121122122212211111212211111111111111111111", "positions_angstrom": [[0.284, 5.244, 11.828], [0.878, 1.027, 9.274], [7.84, 9.416, 5.598], [8.157, 5.403, 7.388], [1.144, 0.239, 5.845], [3.814, 4.537, 5.586], [10.03, 8.407, 10.024], [6.828, 0.977, 9.681], [5.002, 1.686, 6.121], [2.759, 5.348, 6.548], [5.724, 2.92, 5.375], [2.945, 1.85, 11.782], [7.51, 8.965, 10.1], [2.442, 7.595, 13.152], [5.586, 7.115, 13.589], [8.526, 6.802, 11.402], [7.448, 3.324, 8.896], [9.258, 5.298, 11.272], [1.737, 1.59, 7.967], [3.262, 8.128, 14.456], [8.158, 5.497, 5.76], [0.932, 2.723, 5.647], [3.029, 6.828, 5.967], [9.321, 5.007, 9.694], [10.491, 9.523, 13.066], [9.995, 9.21, 8.651], [0.976, 0.12, 12.424], [1.84, 5.552, 11.363], [6.322, 9.556, 6.164], [4.019, 7.942, 6.582], [8.679, 4.283, 8.438], [5.247, 5.785, 9.914], [0.898, 8.104, 13.088], [1.177, 5.092, 6.447], [6.14, 9.698, 7.782], [0.122, 8.522, 5.602], [0.781, 2.509, 13.323], [4.744, 5.787, 8.444], [5.435, 4.437, 5.829], [9.903, 0.354, 8.7], [4.674, 8.382, 13.491], [5.652, 0.36, 5.504], [0.051, 3.935, 6.225], [5.035, 9.746, 10.241], [9.838, 3.474, 7.62], [4.947, 2.754, 10.103], [8.956, 8.503, 7.638], [1.81, 10.421, 9.918], [1.285, 1.699, 12.033], [6.147, 2.327, 9.049], [4.578, 7.365, 8.019], [5.369, 8.294, 5.75], [9.338, 4.465, 5.271], [8.727, 8.35, 10.969], [8.583, 6.984, 5.36], [2.973, 9.179, 6.492], [0.584, 2.034, 10.548], [1.333, 9.26, 6.449], [5.412, 1.902, 7.666], [2.67, 4.241, 10.882], [9.041, 8.372, 6.016], [2.477, 5.991, 12.858], [1.845, 1.586, 6.347], [9.097, 9.285, 12.232], [5.596, 4.886, 7.391], [3.812, 3.165, 11.277], [6.355, 9.918, 9.414], [3.397, 1.702, 5.938], [3.563, 8.276, 12.129], [3.217, 5.222, 8.131], [0.969, 8.95, 8.006], [6.674, 5.241, 5.13], [6.436, 7.806, 22.804], [9.252, 0.37, 17.348], [10.392, 6.068, 23.177], [1.924, 6.752, 10.354], [7.728, 9.496, 17.753], [9.262, 2.565, 19.59], [2.334, 9.564, 23.225], [5.139, 9.555, 23.174], [2.653, 4.309, 21.401], [-0.067, 4.32, 21.214], [3.977, 9.491, 19.594], [6.378, 2.544, 18.607], [2.335, 6.058, 23.218], [7.909, 0.81, 21.413], [6.435, 0.807, 22.801], [7.581, 9.56, 23.23], [10.244, 4.262, 19.006], [-0.06, 0.811, 21.217], [8.728, 6.304, 15.219], [10.385, 2.571, 23.168], [2.658, 0.809, 21.409], [4.752, 3.607, 12.5], [5.19, 7.801, 21.216], [7.911, 7.814, 21.42], [2.594, 9.339, 18.035], [2.14, 5.802, 15.851], [6.408, 0.479, 17.11], [5.182, 4.306, 21.208], [2.329, 2.563, 23.219], [3.93, 7.801, 17.557], [5.299, 0.801, 19.032], [9.01, 9.542, 19.566], [2.744, 2.71, 17.838], [-0.059, 7.825, 21.225], [9.176, 7.904, 17.502], [7.905, 4.315, 21.408], [3.773, 6.058, 21.691], [7.576, 2.56, 23.219], [9.023, 6.064, 21.704], [1.185, 4.312, 22.797], [2.785, 6.008, 17.643], [5.188, 0.802, 21.213], [1.022, 9.743, 19.188], [5.138, 6.051, 23.169], [5.389, 7.699, 19.014], [5.713, 2.258, 14.985], [10.3, 7.931, 19.155], [7.888, 6.093, 16.926], [5.134, 2.559, 23.166], [6.639, 7.858, 17.275], [1.666, 4.471, 18.504], [1.191, 7.814, 22.807], [1.186, 0.813, 22.802], [4.038, 6.041, 19.511], [3.774, 9.559, 21.696], [7.581, 6.057, 23.228], [9.018, 2.564, 21.694], [6.585, 5.987, 19.016], [10.391, 9.572, 23.188], [3.769, 2.56, 21.69], [3.986, 2.602, 19.551], [6.643, 4.467, 16.76], [6.441, 9.554, 19.275], [7.021, 2.471, 16.421], [1.836, 9.921, 16.325], [6.431, 4.308, 22.796], [10.161, 0.793, 19.071], [9.027, 9.564, 21.708], [2.659, 7.812, 21.412], [5.462, 4.345, 18.967], [0.873, 2.01, 18.049], [9.551, 6.089, 19.62], [9.36, 4.727, 17.369], [9.707, 4.3, 14.259], [8.353, 4.36, 12.171], [4.065, 4.319, 17.431], [4.148, 0.43, 15.486], [3.665, 0.758, 17.822], [1.408, 7.47, 18.081], [3.871, 4.25, 14.815], [5.225, 9.863, 13.625], [10.082, 9.814, 14.566], [0.344, 1.24, 15.646], [6.223, 5.571, 12.001], [2.579, 2.418, 15.885], [6.004, 1.285, 12.496], [8.724, 2.448, 15.467], [3.062, 8.63, 9.816], [0.334, 7.693, 15.703]]}, "notes_on_the_results": {"known_limit": "Where our DFT code holds a lanthanide's 4f shell in the core, it uses pslibrary's PAW files with an added f projector. That projector was set by agreement with VASP, so a repeat in VASP isn't wholly independent. "}, "run_times": ["melt and quench of 2 cells with the learned potential PET-MAD, 64 runs (161 atoms): 2,069 to 5,123 s each on 4 vCPUs (AMD EPYC, Intel Xeon).", "r²SCAN relaxation in our DFT code, 127 runs (161 atoms): 134 to 1,292 s each on 16 vCPUs (AMD EPYC, Intel Xeon).", "HSE06 single point in our DFT code, 4 runs (161 atoms): 418 to 782 s each on 16 vCPUs (AMD EPYC, Intel Xeon)."]}